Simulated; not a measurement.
{"material": "amorphous Ge₂₃Se₄₇Te₃₀", "nominal_atomic_percent": {"Ge": 23.0, "Se": 47.0, "Te": 30.0}, "how_its_cells_were_made": "A learned potential (a NEP) cooled 6 melts of about 100 atoms (starting temperature 1200 K) at 0.7 K/ps, under 0.3 GPa, and another, PET-MAD, annealed them. VASP, in r²SCAN+rVV10 without spin, then relaxed each glass's atoms and volume at 0 K. The melts were cooled under a load, which was chosen to bring six trial glasses near their measured densities. So fast a quench leaves more disorder than a real glass has, and the composition may really crystallise or unmix.", "cell": "Number 3 of 6. One cell's values scatter about the glass's.", "atoms_in_the_cell": {"Ge": 23, "Se": 47, "Te": 30}, "structure": {"method": "A learned potential's quench, last relaxed in r²SCAN+rVV10 by our DFT code.", "cubic_cell_side_angstrom": 14.915, "positions_angstrom": {"Ge": [[14.44, 13.78, 2.57], [2.4, 7.34, 2.12], [10.07, 6.86, 3.37], [10.75, 0.86, 13.65], [9.72, 4.16, 13.73], [13.06, 3.33, 12.54], [4.31, 3.75, 5.48], [6.34, 1.45, 7.32], [11.68, 11.1, 10.48], [12.86, 6.07, 4.27], [0.95, 5.42, 4.74], [4.42, 10.13, 3.06], [13.15, 14.32, 5.24], [1.36, 11.19, 7.78], [1.93, 0.3, 11.31], [14.26, 0.3, 14.15], [3.62, 13.98, 8.71], [13.23, 11.27, 7.21], [4.86, 0.44, 1.61], [4.92, 3.53, 1.92], [0.33, 6.16, 10.59], [1.06, 10.68, 1.49], [13.32, 8.38, 11.57]], "Se": [[2.45, 6.06, 9.51], [14.48, 5.05, 2.83], [6.71, 2.0, 1.6], [5.17, 5.04, 3.71], [13.79, 7.57, 9.37], [5.57, 3.0, 8.97], [4.46, 5.03, 0.1], [4.87, 1.46, 5.44], [5.98, 14.29, 8.46], [7.95, 7.41, 4.27], [3.11, 2.03, 1.99], [10.34, 2.49, 0.4], [0.46, 8.4, 1.25], [14.65, 14.51, 11.93], [11.83, 5.26, 13.21], [13.81, 11.57, 1.93], [0.97, 14.6, 0.87], [11.52, 1.81, 11.61], [0.08, 7.13, 12.76], [12.19, 14.1, 14.55], [14.14, 6.05, 6.28], [5.06, 9.33, 5.24], [8.74, 10.63, 5.96], [11.97, 8.24, 3.87], [14.21, 2.64, 14.5], [1.95, 11.54, 14.36], [1.94, 3.43, 5.51], [0.05, 10.0, 6.2], [2.14, 9.54, 9.31], [11.69, 9.9, 8.41], [14.57, 12.71, 8.53], [4.93, 1.31, 12.98], [0.53, 13.87, 4.73], [2.26, 10.95, 3.52], [11.84, 12.36, 5.65], [2.25, 5.3, 0.86], [3.14, 12.51, 6.87], [2.64, 1.84, 12.98], [13.65, 10.7, 11.76], [10.89, 4.78, 4.24], [4.54, 8.22, 1.64], [10.23, 7.22, 1.04], [2.3, 7.31, 4.52], [12.54, 0.18, 3.08], [4.58, 13.79, 3.33], [12.48, 0.63, 7.11], [9.76, 10.26, 11.55]], "Te": [[8.45, 14.68, 13.22], [5.2, 7.13, 12.21], [3.32, 13.03, 11.12], [6.05, 7.98, 9.71], [2.01, 1.1, 8.83], [8.66, 5.54, 10.23], [8.02, 3.38, 11.87], [6.0, 11.96, 2.11], [10.1, 12.12, 2.42], [11.8, 4.01, 8.7], [14.68, 3.61, 10.55], [8.31, 6.03, 14.8], [13.28, 3.08, 6.62], [7.34, 9.55, 0.36], [7.93, 14.09, 5.0], [3.18, 9.53, 13.31], [4.96, 14.02, 14.29], [9.15, 4.47, 7.77], [10.79, 7.93, 12.15], [8.87, 1.17, 6.68], [4.57, 10.28, 9.57], [5.45, 5.02, 7.45], [8.84, 14.61, 2.44], [11.54, 13.65, 10.27], [8.72, 8.16, 6.57], [6.28, 11.26, 6.28], [3.66, 4.91, 11.41], [9.61, 11.14, 14.88], [8.87, 14.07, 10.51], [5.76, 10.48, 13.09]]}}, "density": {"method": "The volume that VASP's r²SCAN+rVV10 gave after the learned potential's quench.", "known_error": "It was about 4% under the measured density in 32 chalcogenide glasses and films.", "g_per_cm3": 4.61}, "thermal_conductivity": {"method": "Calculated by the harmonic theory of Allen and Feldman, in r²SCAN+rVV10 without spin, by our plane-wave PAW DFT code. That relaxed the cell's atoms again at its volume, to 0.003 eV/Å, and found its force constants by perturbation theory, at 300 eV and Γ. They were interpolated to 4×4×4 wavevectors, with the long-ranged forces of the Born charges. A mode's diffusivity sums its couplings to the others by the heat flux, and we gave that sum's delta function a Gaussian's standard deviation of 0.34 meV, which is four spacings of the lower half of the modes. The modes have Bose–Einstein statistics, and the structure is frozen at every temperature. Anharmonicity, the long free paths of sound waves, any electrons' heat and a film's interfaces are left out.", "known_error": "It usually reads low, and it failed its check on changes. For about 35 chalcogenide glasses and films at room temperature, it gave a median of about 0.75 of the measured value, and 0.6 to 1.15 for eight in ten. Most bulk selenides read about 0.7, as did Ge₂Sb₂Te₅, the best-measured film, while one laboratory's films and two Te-rich glasses mostly read high. It followed the changes among bulk Ge–Ga–Se glasses, but among like tellurides it did worse than assuming none. Other temperatures are unchecked, and many such glasses soften or crystallise below 600 K.", "at_300_k_w_per_m_k": 0.124, "along_x_y_and_z_at_300_k_w_per_m_k": [0.107, 0.153, 0.113], "by_temperature_w_per_m_k": {"100 K": 0.113, "150 K": 0.119, "200 K": 0.122, "250 K": 0.123, "300 K": 0.124, "400 K": 0.125, "500 K": 0.125, "600 K": 0.125}}, "dielectric_response": {"method": "Perturbation theory in r²SCAN+rVV10 by our DFT code, on one shifted k-point, with the ions' part from the harmonic modes at Γ. One soft mode can dominate that part in a cell.", "known_error": "These weren't checked against measurements, and defect levels in a quenched cell's gap can inflate them. In 99 chalcogenide cells the electronic constant was a median 6% above that of a method in VASP, and the static one 9%. In this cell, the program warned that the k-points may be too few for this response.", "electronic_dielectric_constant": 8.19, "static_dielectric_constant": 11.0, "mean_born_charges_e": {"Ge": 2.46, "Se": -1.26, "Te": 0.09}}, "run_times": ["r²SCAN+rVV10 relaxation, perturbation theory with a field and Allen–Feldman sums in our DFT code (100 atoms): 2,898 s on 16 vCPUs (AMD EPYC)."]}